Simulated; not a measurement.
{"formula": "ScSI", "space_group": "Pmmn", "property": "an insulator's gap by self-consistent GW, with excitons in the screening", "method": {"name": "QSGW with the vertex, starting from the crystal as relaxed in r²SCAN+rVV10", "program": "VASP 6.6.1; our DFT code", "as_run": ["QSGW with the vertex, by VASP on top of our DFT code's G₀W₀, on the structure that r²SCAN+rVV10 relaxed in our DFT code, without spin–orbit coupling or phonons. Starting from HSE06, the levels and orbitals are iterated in both G and the screening, first plainly and then with the attraction between electrons and holes in the screening."], "by_quantity": ["band gap, least direct gap: QSGW with the vertex"], "in_general": "Quasiparticle self-consistent GW, with a vertex that adds the attraction between electrons and holes to its screening, and so removes most of plain QSGW's excess. A like method missed measured gaps by 0.3 eV on average over 101 crystals (Großmann and colleagues, 2025). Spin–orbit coupling and phonons, which both narrow gaps, are left out. Our DFT code calculates the first step and VASP the further cycles. Our own scripts extrapolate the first step in plane waves and k-points, add the cycles' change, corrected for their coarse mesh, and interpolate onto denser bands.", "caveats": ["The vertex's step is from 8 k-points, with 16 filled bands and 78 empty ones. The numerical error is about ±0.17 eV, its largest part from the vertex's bands and cycles."]}, "notes": ["QSGW with the vertex, by VASP on top of our DFT code's G₀W₀, on the structure that r²SCAN+rVV10 relaxed in our DFT code, without spin–orbit coupling or phonons. Starting from HSE06, the levels and orbitals are iterated in both G and the screening, first plainly and then with the attraction between electrons and holes in the screening.", "The attraction between electrons and holes makes the electrons screen more strongly, and that is what narrows the gap."], "values": {"band_gap_by_QSGW_with_the_vertex_in_eV": 3.24, "least_direct_gap_by_QSGW_with_the_vertex_in_eV": 3.33}, "structure": {"origin_choice": 2, "cell": {"a": 3.901, "b": 5.07, "c": 8.939}, "sites": [["Sc", "2a", 0.25, 0.25, 0.1122], ["S", "2b", 0.25, 0.75, 0.0767], ["I", "2b", 0.25, 0.75, 0.6512]], "relaxed_in": "r²SCAN+rVV10", "starting_structure": "a calculated one, made by putting other elements into a structure from the Materials Project or the Crystallography Open Database and relaxing it with the learned potential PET-OMat"}, "notes_on_the_results": {"notes": ["Band gap by QSGW with the vertex: 3.24 eV, indirect, from Γ to a point near k = (0.25, 0.03, 0.49). The least direct gap is 3.33 eV, at Γ. Here k is in the reciprocal axes of the conventional cell.", "Between the two edge states HSE06 gives a gap of 2.63 eV, one step of GW from it gives 3.53, QSGW gives 3.67 and QSGW with the vertex gives 3.24.", "Spin–orbit coupling narrows r²SCAN's gap by 0.15 eV, which isn't included."], "on_the_method": {"uncertainty_of_the_calculation": {"band gap": "0.17 eV"}}}, "run_times": {"this_calculation": ["Our DFT code, G₀W₀@HSE06 quasiparticle energies with their ground state (6 atoms, 24 k-points, 435 bands, 100 eV screening cutoff): 61 s on 4 vCPUs (Intel Xeon).", "Our DFT code, G₀W₀@HSE06 quasiparticle energies with their ground state (6 atoms, 48 k-points, 435 bands, 100 eV screening cutoff): 51 s on 16 vCPUs (Intel Xeon).", "Our DFT code, G₀W₀@r²SCAN quasiparticle energies with their ground state, 4 runs (6 atoms, 4 k-points): from 13 s (435 bands, 100 eV screening cutoff) to 69 s (1,717 bands, 260 eV screening cutoff) on 4 vCPUs (AMD EPYC), summing to 2.1 min.", "Our DFT code, r²SCAN+rVV10 single point with band energies, 2 runs (6 atoms, 60 k-points): 4 s (bands at 18 k-points) and 9 s (bands at 1 k-point) on 4 vCPUs (Intel Xeon).", "Our DFT code, r²SCAN single point, 2 runs (6 atoms): 3 s (60 k-points) and 10 s (210 k-points) on 4 vCPUs.", "Our DFT code, r²SCAN single point with band energies (6 atoms, 60 k-points, bands at 85 k-points): 4 s on 16 vCPUs (AMD EPYC).", "Our DFT code, r²SCAN single point with band energies, 3 runs (6 atoms, 60 k-points): from 5 s (bands at 27 k-points) to 7 s (bands at 55 k-points) on 4 vCPUs (Intel Xeon 6975P-C), summing to 17 s.", "Our DFT code, r²SCAN+SOC single point with band energies (6 atoms, 60 k-points, with a search for the band edges over many further k-points): 8 s on 4 vCPUs (AMD EPYC 9R45)."]}}